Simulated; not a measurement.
{"formula": "Hf2ZrNi4Sb4", "space_group": "I-42m", "property": "Pockels effect", "method": {"name": "r²SCAN perturbation theory for χ⁽²⁾, the Raman tensors, the Born charges and the vibrations at Γ, in a clamped cell at 0 K and at low optical frequency", "program": "The DFT code, with our own scripts for combining those by Veithen, Gonze and Ghosez's formula", "known_error": "In our tests on three crystals whose gaps in r²SCAN are under 1.5 eV, CdSe's r was 0.9 times the measured one, GaAs's 1.4 times, and CuCl's had the wrong sign."}, "notes": ["r is in Voigt's notation, with x, y and z along a, b and c. Symmetry gives the entries that aren't listed, and all change sign in the inverted crystal.", "Each largest value is over all polarisations of the light and directions of the field. The field's sense, which isn't given, is the one that makes r positive, and its parts' signs follow that.", "A field E changes the refractive index n by −n³rE/2.", "The values leave out spin–orbit coupling."], "caution": "The crystal's structure or ground state is in some doubt; see the notes after the results.", "values": {"largest_r_pm_per_V": 1.27, "largest_n3r_pm_per_V": 93.6, "largest_n3r_over_the_permittivity_along_the_field_pm_per_V": 4.4, "of_the_largest_r": {"light_polarised": "at θ = 54° from z and φ = 45° from x", "field": "at θ = 56° from z and φ = 45° from x", "electrons_part_pm_per_V": 1.82, "ions_part_pm_per_V": -0.55, "clamped_permittivity_along_the_field": 21.3, "vibrations_that_give_most": [{"frequency_cm-1": 221, "part_pm_per_V": -0.22, "kinetic_energy": "64% on Ni, 21% on Sb and 14% on Hf"}, {"frequency_cm-1": 234, "part_pm_per_V": -0.1, "kinetic_energy": "68% on Ni and 23% on Zr"}, {"frequency_cm-1": 247, "part_pm_per_V": -0.09, "kinetic_energy": "45% on Ni, 34% on Zr and 20% on Sb"}]}, "r_pm_per_V": {"r41": 1.11, "r63": 1.08}, "electrons_parts_pm_per_V": {"r41": 1.59, "r63": 1.55}, "ions_parts_pm_per_V": {"r41": -0.48, "r63": -0.46}, "refractive_indices_for_light_polarised": {"across c": 4.21, "along c": 4.156}}, "structure": {"cell": {"a": 6.053, "c": 11.943}, "sites": [["Hf", "4d", 0, 0.5, 0.25], ["Zr", "2a", 0, 0, 0], ["Ni", "8i", 0.2399, 0.2399, 0.1298], ["Sb", "4c", 0, 0.5, 0], ["Sb", "4e", 0, 0, 0.2631]], "relaxed_in": "r²SCAN", "starting_structure": "a calculated one from the Open Quantum Materials Database"}, "ground_state": {"method": "r²SCAN", "program": "dft", "energy_above_hull_meV_per_atom": 0, "magnetic_order": "none"}, "notes_on_the_results": {"notes": ["The electrons' response keeps r²SCAN's own gap, which is about 0.8 eV on its k-mesh, though a mesh can miss the band edges. The cell is clamped, as above its acoustic resonances, so the part that a piezoelectric strain adds is left out.", "The product n³r is largest for about the same light and field as r.", "The ratio of n³r to the clamped permittivity along the field is largest for about the same light and field as r.", "The remaining notes are on the crystal's structure and ground state.", "Without spin–orbit coupling, a narrow gap in r²SCAN of a compound of Sb, Te, Hg or Tl can be too wide as well as too narrow."]}, "run_times": {"this_property": ["r²SCAN DFPT Raman tensors and χ⁽²⁾ with their ground state (11 atoms, 4×4×4 k-mesh, 6×6×6 k-mesh for the density and further k-points of its own for the field's response): 4.7 min on 16 vCPUs (Intel Xeon).", "r²SCAN DFPT Γ-point phonons, permittivity and Born charges with their ground state (11 atoms, 5×5×5 k-mesh, further k-points of its own for the field's response): 89 s on 16 vCPUs (AMD EPYC).", "Together these used 98 vCPU-minutes."]}}